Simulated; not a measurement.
{"formula": "Y8C3N", "space_group": "R-3m", "property": "surface energy and work function", "of": {"face": "(0 0 0 1)", "termination": "4 Y, with C3N at 1.34 Å beneath it as cut"}, "method": {"name": "r²SCAN+rVV10 on a slab", "program": "dft", "known_error": "In our r²SCAN tests on four faces of Fe and Ni, work functions were 0.25 to 1.0 eV too low, and Fe's mean surface energy matched measurement; other magnets' are untested."}, "notes": ["The slab was started in the crystal's magnetic order, and no other was tried at the face.", "The surface stress is rough: in our test on one face of a metal, it went from 0.8 to 1.9 N/m with the mesh and the thickness.", "Layers, chains or molecules can stay where the learned potential left them, with forces under the limit, so the outer atoms' moves are unsure.", "The cut breaks no bond between nearest neighbours.", "The slab is bare and stoichiometric. A learned potential (PET-OMat) chose its cut and starting positions, from which r²SCAN+rVV10 relaxed it. A reconstruction may have been missed, and no other thickness was tried."], "caution": "The crystal's structure or ground state is in some doubt; see the notes after the results.", "values": {"surface_energy_J_per_m2": 0.96, "cleavage_energy_meV_per_A2": 119.7, "work_function_eV": 3.82, "tensile_surface_stress_averaged_over_directions_N_per_m": 0.4, "outer_atoms_move_out_from_slab_middle_A": {"Y": -0.01}}, "structure": {"cell": {"a": 7.146, "c": 18.181}, "sites": [["Y", "6c", 0, 0, 0.2415], ["Y", "18h", 0.166, 0.834, 0.5735], ["C", "9d", 0.5, 0, 0.5], ["N", "3b", 0, 0, 0.5]], "relaxed_in": "r²SCAN+rVV10", "starting_structure": "a calculated one from the Alexandria database", "slab": {"atoms": 24, "thickness_A": 12.1, "surface_cell": {"a": 7.15, "b": 7.15, "gamma": 120.0}}}, "ground_state": {"method": "r²SCAN+rVV10", "program": "dft", "energy_above_hull_meV_per_atom": 12, "magnetic_order": "ferromagnetic"}, "notes_on_the_results": {"notes": ["The remaining notes are on the crystal's structure and ground state.", "DFT often gives a metal weak moments that the real one lacks, so this one's may not be real."]}, "run_times": {"this_property": ["The learned potential PET-OMat, first guess at the structure, which DFT may not use (12 atoms): 18 s on 4 vCPUs (Intel Xeon).", "The learned potential PET-OMat, screening and relaxations of candidate slabs, 2 runs (at most 96 atoms): 2.3 min (1 face) and 2.3 min (12 faces) on 16 vCPUs (AMD EPYC).", "r²SCAN+rVV10 relaxation in a fixed cell, 2 runs (spin-polarised, cell with vacuum): 73 s (24 atoms, 36 k-points, 4 steps) and 10 min (48 atoms, 18 k-points, 5 steps) on 16 vCPUs (Intel Xeon).", "r²SCAN+rVV10 single point, 4 runs (spin-polarised): from 64 s (24 atoms, 64 k-points, cell with vacuum) to 13 min (48 atoms, 64 k-points, cell with vacuum) on 16 vCPUs (Intel Xeon), summing to 19 min.", "Together these used 9.3 vCPU-hours.", "These runs were for 2 cuts of its faces together."]}}